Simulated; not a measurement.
{"formula": "Sr2CaAsN", "space_group": "P4/mmm", "property": "dielectric response", "method": {"name": "r²SCAN perturbation theory for the field, and r²SCAN+rVV10 finite displacements for the vibrations, at 0 K", "program": "dft", "known_error": "In our tests against measurements, in r²SCAN, electronic permittivities of main-group and closed-shell compounds were typically 4% too high (65 crystals), and static ones over 40 were from 6 to 130% too high, the largest worst (8, mostly measured at room temperature)."}, "notes": ["In our tests on crystals that have gaps under 1.5 eV and no Pb or Bi, the electronic permittivity was up to 40% off.", "The indices and the reflectance, at normal incidence, hold well below the gap and above the vibrations, and the polarisability is by Clausius and Mossotti's relation. A single permittivity is a mean over directions, and the single index and the reflectance follow from the mean electronic permittivity. The principal indices are listed lowest first, and the birefringence is their spread.", "Tensors have x along a and y in the plane of a and b, and a Born tensor is that of the atom at its site's listed position, with a row for each direction of the field.", "The listed frequencies are harmonic, at Γ and transverse, with each degenerate set given once. Stability away from Γ wasn't calculated."], "caution": "Some of these results are doubtful; see the notes after them.", "structure": {"cell": {"a": 5.068, "c": 4.749}, "sites": [["Sr", "2e", 0, 0.5, 0.5], ["Ca", "1a", 0, 0, 0], ["As", "1c", 0.5, 0.5, 0], ["N", "1b", 0, 0, 0.5]], "relaxed_in": "r²SCAN+rVV10", "starting_structure": "a calculated one from the Alexandria database"}, "values": {"static_permittivity": 56.2, "electronic_permittivity": 8.04, "ionic_permittivity": 48.1, "refractive_index": 2.83, "principal_refractive_indices": [2.706, 2.897, 2.897], "birefringence": 0.191, "reflectance_below_the_gap": 0.229, "electronic_polarisability_Å3_per_formula_unit": 20.4, "static_permittivity_tensor": [[71.7, 0, 0], [0, 71.7, 0], [0, 0, 25.0]], "electronic_permittivity_tensor": [[8.39, 0, 0], [0, 8.39, 0], [0, 0, 7.32]], "born_charges_e": [{"site": "Sr", "mean": 2.43, "tensor": [[2.63, 0, 0], [0, 2.42, 0], [0, 0, 2.25]]}, {"site": "Ca", "mean": 2.68, "tensor": [[2.65, 0, 0], [0, 2.65, 0], [0, 0, 2.74]]}, {"site": "As", "mean": -3.27, "tensor": [[-3.38, 0, 0], [0, -3.38, 0], [0, 0, -3.04]]}, {"site": "N", "mean": -4.28, "tensor": [[-4.32, 0, 0], [0, -4.32, 0], [0, 0, -4.19]]}], "infrared_active_frequencies_cm-1": [48, 82, 98, 194, 219, 311, 313], "permittivity_that_each_adds": [32.5, 5.78, 3.78, 0.28, 0.3, 1.81, 3.68], "other_optical_frequencies_cm-1": [73], "highest_polar_longitudinal_frequency_cm-1": 424}, "ground_state": {"method": "r²SCAN+rVV10", "program": "dft", "energy_above_hull_meV_per_atom": 34, "magnetic_order": "none"}, "notes_on_the_results": {"notes": ["The least direct gap is only 0.55 eV in r²SCAN+rVV10, whose gaps are usually too narrow, so the electronic permittivity and the figures that grow with it may be too large. In our tests r²SCAN's ε∞ was 7% above measurement in GaAs, but 29% in Cu₂O, whose band edge has d states.", "Of the 48.1 that the ions add to the mean permittivity, 32.5 comes from the vibration at 48 cm⁻¹ (kinetic energy 47% Ca and 43% As) and 5.78 from that at 82 cm⁻¹ (62% Sr and 28% As). The polar vibrations' mean frequency, weighted by what each adds and taken over inverse squares, is 56 cm⁻¹.", "The lowest optical vibration's kinetic energy is 47% Ca and 43% As, and the highest one's 93% N.", "The structure's symmetry forbids piezoelectricity.", "The remaining notes are on the crystal's structure and ground state.", "At its size, the gap in r²SCAN+rVV10 is typically 20 to 40% too narrow, by our tests, and can be under half the real one."]}, "run_times": {"this_property": ["r²SCAN+rVV10 finite-difference Γ-point phonons with their ground state, 2 runs (5 atoms): 44 s (320 k-points) and 2.0 min (1,296 k-points) on 16 vCPUs (Intel Xeon).", "r²SCAN DFPT permittivity and Born charges with their ground state (5 atoms, 320 k-points, further k-points of its own for the field's response): 25 s on 16 vCPUs (Intel Xeon).", "Together these used 50 vCPU-minutes."]}}